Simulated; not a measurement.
{"formula": "BaNb4O6", "space_group": "P4/mmm", "property": "thermal expansion", "method": {"name": "the quasi-harmonic approximation to first order (Grüneisen's relation), by finite displacements in r²SCAN", "program": "The DFT code for the forces and stresses, with our own scripts for the phonons and their sums", "known_error": "In our test of r²SCAN on 24 metals, mostly elements, the mean coefficient near 300 K was typically 10% from the measured one, and nine in ten were within 27%, while along an axis r²SCAN and PBEsol differed by up to 7 × 10⁻⁶/K in seven metals, and by 17 in a layered one."}, "notes": ["The phonons are frozen waves at one special wavevector, in a supercell of 22 atoms, with the crystal pulled and pushed by up to 0.8%.", "The modes and the stiffness are kept as at 0 K, so above 300 K a real crystal's coefficient usually rises further than these do.", "The full quasi-harmonic approximation, which lets the crystal soften as it swells and here, as a simplification, takes each frequency as a straight line in the strain, is no surer than the first order.", "The middle third of the modes may mix unlike ones, so its mean frequency may be that of none of them.", "In our test, a finer set of wavevectors typically moved the Grüneisen parameter of a group of modes by under 0.1, but by up to 0.4, and its mean frequency by up to 6%.", "The listed modes are at the volume of 0 K, and their Grüneisen parameters are for pressure from all sides. A single mode's is less sure than a group's, above all at a low frequency.", "In a metal the axes are much less sure than their mean.", "Left out are defects, melting and other changes of phase, and any anharmonicity beyond the modes' shift with strain.", "A mean coefficient is over the directions, and at one temperature unless a range is named. The bulk moduli are Reuss's bound. Those at 0 and 300 K are the static lattice's at those temperatures' volumes, so they have only the softening that comes from swelling. The modes are grouped by frequency, and their Grüneisen parameters are weighted by heat capacity. Those, the thermal pressures and any compliances are at the volume of 0 K with zero-point motion, and the mean coefficient is the thermal pressure over three times the modulus there."], "values": {"mean_linear_expansion_at_300_K_1e-6_per_K": 6.6, "expansion_by_axis_at_300_K_1e-6_per_K": {"a": 5.6, "b": 5.6, "c": 8.6}, "thermal_pressure_by_axis_at_300_K_MPa_per_K": {"a": 4.0, "b": 4.0, "c": 3.8}, "compliances_at_0_K_per_TPa": {"S11 + S12": 2.16, "S13": -0.76, "S33": 3.84}, "mean_linear_expansion_by_temperature_1e-6_per_K": {"100 K": 3.1, "200 K": 5.4, "300 K": 6.6, "400 K": 7.3, "500 K": 7.6, "700 K": 7.9, "1000 K": 8.1, "1300 K": 8.2}, "mean_linear_expansion_from_300_to_1000_K_1e-6_per_K": 7.7, "fully_quasi_harmonic_expansion_at_300_K_1e-6_per_K": 6.9, "mean_gruneisen_parameter_at_300_K": 1.52, "mean_frequency_by_third_of_the_modes_cm-1": {"lowest": 150, "middle": 289, "highest": 513}, "gruneisen_parameter_by_third_of_the_modes": {"lowest": 1.8, "middle": 1.0, "highest": 1.9}, "part_of_mean_expansion_by_third_of_the_modes_1e-6_per_K": {"lowest": 3.1, "middle": 1.5, "highest": 2.1}, "thermal_pressure_at_300_K_MPa_per_K": 3.9, "zero_point_swelling_percent_of_volume": 0.56, "volume_at_300_K_Å3_per_atom": 13.25, "density_at_300_K_g_per_cm3": 6.89, "static_bulk_modulus_GPa": 199, "bulk_modulus_at_0_K_GPa": 195, "bulk_modulus_at_300_K_GPa": 192, "heat_capacity_at_constant_pressure_at_300_K_J_per_K_mol_atoms": 20.5, "specific_heat_at_300_K_J_per_g_K": 0.373, "electrons_part_of_heat_capacity_J_per_K_mol_atoms": 0.2, "calculated_wavevectors": [{"at": "X", "modes_as_cm-1_and_gruneisen_parameter": [[83, 3.6], [90, 3.6], [100, 2.7], [132, 0.9], [135, 1.7], [142, 0.7], [168, 0.7], [171, 0.82], [198, 1.54], [204, 1.8], [221, 1.45], [223, 1.88], [243, 1.72], [253, 1.73], [272, 0.58], [276, 1.82], [285, 1.09], [298, -0.06], [298, 0.39], [314, 0.39], [353, 0.14], [363, 0.66], [449, 2.82], [466, 1.69], [469, 2.62], [473, 1.05], [504, 0.95], [509, 3.0], [515, 2.14], [525, 0.93], [550, 1.82], [560, 2.14], [627, 1.61]]}]}, "structure": {"cell": {"a": 4.193, "c": 8.215}, "sites": [["Ba", "1a", 0, 0, 0], ["Nb", "2e", 0, 0.5, 0.5], ["Nb", "2h", 0.5, 0.5, 0.2536], ["O", "1b", 0, 0, 0.5], ["O", "1c", 0.5, 0.5, 0], ["O", "4i", 0, 0.5, 0.243]], "relaxed_in": "r²SCAN", "starting_structure": "a calculated one from the Materials Project"}, "ground_state": {"method": "r²SCAN", "program": "dft", "energy_above_hull_meV_per_atom": 0, "magnetic_order": "none"}, "notes_on_the_results": {"notes": ["The wavevectors were chosen by the learned potentials PET-OMAD and PET-MAD, which give 7.2 and 6.4 × 10⁻⁶/K for the mean coefficient, on structures that the potentials relaxed and DFT didn't. In our tests such a set typically missed a denser one's mean coefficient by 1%, and one time in ten by 4%, and an axis by three times as much.", "Modes with a negative Grüneisen parameter cancel under 1% of what the rest adds to the mean coefficient.", "In DFT the crystal has no imaginary mode at the wavevectors that were calculated for these numbers, near the volume that zero-point motion gives it. The electrons are smeared by 0.25 eV, which can hide an instability that comes from states near the Fermi level. The crystal is stable throughout the zone in the learned potentials PET-OMAD, PET-MAD and PET-OMat, on structures that the potentials relaxed and DFT didn't.", "A separate calculation of its harmonic spectrum, by frozen waves, found no imaginary mode at its own wavevectors."]}, "run_times": {"this_property": ["The learned potential PET-OMAD, relaxation, and quasi-harmonic phonons in supercells (11-atom unit cell): 2.7 min on 4 vCPUs (AMD EPYC).", "The learned potential PET-MAD, relaxation, and quasi-harmonic phonons in supercells (11-atom unit cell): 3.6 min on 4 vCPUs (AMD EPYC).", "The learned potential PET-OMat, relaxation, and quasi-harmonic phonons in supercells (11-atom unit cell): 2.7 min on 4 vCPUs (AMD EPYC).", "r²SCAN single point, 14 runs (11 atoms, 432 k-points): 16 to 21 s each on 4 vCPUs (AMD EPYC), summing to 4.4 min.", "r²SCAN single point, 28 runs (22 atoms, 90 k-points): 15 to 35 s each on 16 vCPUs (AMD EPYC), summing to 9.4 min.", "Together these used 3.4 vCPU-hours."]}}